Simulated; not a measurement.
{"formula": "CdCrPa2O8", "space_group": "I-4", "property": "relaxed structure and formation energy", "method": {"name": "r²SCAN", "program": "dft", "known_error": "On compounds of Pa to Cm in our tests, with or without rVV10, it missed over 50 measured formation enthalpies by 0.07 to 0.08 eV per atom and 147 volumes by 2.2% on average. Its competing phases and elements may have used any of our builds. Put on one zero, their energies agreed within 0.13 meV per atom in nine of ten, but about one magnetic run in fifty ended in another state."}, "notes": ["A learned potential took the relaxation's first steps, and DFT finished it. No distortion of lower symmetry was looked for, except any that an order of spins or orbitals brings, so the crystal may be unstable against one.", "The values with spin–orbit coupling rest on a further run, with no atom moved and the spins started along c. All the others leave it out. With Pa to Cm we haven't tested the coupling's effect on the formation energy against measurement, and it can differ much between functionals and between programs.", "The hull is built from a list of measured and predicted phases of these elements, in the same method. Most of those were relaxed by a learned potential and then loosely by DFT, which in a few left the potential's cell as it was.", "In our tests the cohesive energies of 22 transition metals missed by 0.4 eV per atom on average, and a compound carries its elements' errors in proportion.", "In our tests the cohesive energies of Th to Cm missed by up to 1 eV per atom.", "A label such as Pa1 counts that element's sites, in the structure's order.", "Our list of phases has no other structure of this formula, so none was compared.", "Few compounds of Pa have been made, so a missing competing phase is likelier than usual.", "Protactinium has no stable isotope, so this crystal is radioactive.", "r²SCAN can choose the wrong magnetic order, or give one to a crystal that really has none."], "caution": "Some of these results are doubtful; see the notes after them.", "structure": {"cell": {"a": 5.26, "c": 10.932}, "sites": [["Cd", "2a", 0, 0, 0], ["Cr", "2c", 0, 0.5, 0.25], ["Pa", "2b", 0, 0, 0.5], ["Pa", "2d", 0, 0.5, 0.75], ["O", "8g", 0.1818, 0.2735, 0.337], ["O", "8g", 0.1896, 0.304, 0.5965]], "relaxed_in": "r²SCAN", "before_relaxation": {"source": "a calculated one from the Alexandria database", "space_group": "I-4", "cell": {"a": 5.317, "c": 10.993}, "sites": [["Cd", "2a", 0, 0, 0], ["Cr", "2c", 0, 0.5, 0.25], ["Pa", "2b", 0, 0, 0.5], ["Pa", "2d", 0, 0.5, 0.75], ["O", "8g", 0.1832, 0.2694, 0.3381], ["O", "8g", 0.1887, 0.3025, 0.5972]]}}, "values": {"formation_energy_eV_per_atom": -2.969, "energy_above_hull_meV_per_atom": 75, "cohesive_energy_eV_per_atom": 6.31, "band_gap_eV": 1.63, "gap_is_direct": false, "least_direct_gap_eV": 1.75, "density_g_per_cm3": 8.28, "volume_Å3_per_atom": 12.6, "magnetic_order": "ferromagnetic", "kind_of_order_is_decided_in_this_method": false, "net_moment_μB_per_formula_unit": 2.0, "formation_energy_with_spin_orbit_eV_per_atom": -2.985, "band_gap_with_spin_orbit_eV": 1.56, "dimensions_of_bonding": 3, "is_polar": false, "nearest_neighbours_Å": {"Cr–O": 1.8, "Pa–O": 2.16, "Cd–O": 2.2}, "neighbours": {"Cd": "8 O (4 at 2.20 and 4 at 2.72 Å)", "Cr": "4 O at 1.80 Å [CrO₄ tetrahedron, angles 106 to 116°]", "Pa1": "8 O (4 at 2.16 and 4 at 2.48 Å)", "Pa2": "8 O (4 at 2.21 and 4 at 2.40 Å) [PaO₈ triangular dodecahedron]", "O1": "1 Cr at 1.80 Å, 2 Pa at 2.40 and 2.48 Å and 1 Cd at 2.72 Å", "O2": "2 Pa at 2.16 and 2.21 Å and 1 Cd at 2.20 Å"}, "shortest_distances_of_other_pairs_Å": {"Cd–Pa": 3.72, "Cr–Pa": 3.72, "Cd–Cr": 3.79, "Pa–Pa": 3.79}, "lowest_mixture_of_other_formulas": [{"formula": "CdPa2O6", "space_group": "Immm", "share_of_atoms": 0.75, "formation_energy_eV_per_atom": -3.33, "structure_is_by_analogy": true}, {"formula": "CrO2", "space_group": "P4_2/mnm", "share_of_atoms": 0.25, "formation_energy_eV_per_atom": -2.185, "structure_is_from": "the Materials Project"}], "energy_above_that_mixture_meV_per_atom": 75}, "notes_on_the_results": {"notes": ["The lowest orders that were compared lie within 1 meV per magnetic atom of each other, so in this method the crystal would order only below about 10 K, if at all, unless other pairs of spins couple more strongly.", "Through its 8 O, Cd shares edges with 8 Pa, and corners with 4 Cr. Through its 4 O, Cr shares corners with 4 Cd and 8 Pa. Through its 8 O, each Pa shares edges with 4 Cd and 4 Pa, and corners with 4 Cr.", "The formation energy is relative to hcp Cd, antiferromagnetic bcc Cr, tetragonal Pa and O₂ molecules.", "The magnetic order is undecided, since the lowest states are too close to rank with confidence.", "The gap depends on the order: in r²SCAN and on the same k-points, another state, with opposed spins and no net moment, has a gap that is 0.08 eV wider.", "The band gap is indirect, from a point near k = (0.46, 0.34, 0) to the zone-boundary point k = (0, 0, 1). Both edges of the gap belong to the majority spin. The least direct gap within one spin lies at Γ. Here k is in the reciprocal axes of the conventional cell.", "Without a U, the gap in r²SCAN of a compound with moments on an open d shell can be several times too narrow."]}, "run_times": {"relaxation_and_ground_state": ["The learned potential PET-OMat, first guess at the structure, which DFT may not use (12 atoms): 7 s on 4 vCPUs (AMD EPYC).", "r²SCAN single point, 8 runs: from 7 s (12 atoms, 36 k-points, light settings) to 57 s (12 atoms, 256 k-points, spin-polarised) on 4 vCPUs (Intel Xeon), summing to 3.1 min.", "r²SCAN single point, 2 runs (24 atoms, spin-polarised): 18 s (32 k-points, light settings) and 34 s (128 k-points) on 16 vCPUs (Intel Xeon).", "r²SCAN relaxation (12 atoms, 75 k-points, spin-polarised, 6 steps): 16 s on 16 vCPUs (Intel Xeon).", "r²SCAN single point with band energies, 2 runs (12 atoms, 256 k-points, spin-polarised): 9 s (bands at 12 k-points) and 20 s (bands at 81 k-points) on 16 vCPUs (Intel Xeon).", "r²SCAN single point with band energies (12 atoms, 36 k-points, bands at 15 k-points, spin-polarised): 27 s on 4 vCPUs (Intel Xeon).", "r²SCAN+SOC single point with band energies (12 atoms, 36 k-points, bands at 15 k-points): 9 s on 16 vCPUs (Intel Xeon).", "Together these used 43 vCPU-minutes."]}}